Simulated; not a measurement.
{"formula": "Ag2CuSbTe4", "space_group": "I-42m", "property": "relaxed structure and formation energy", "method": {"name": "r²SCAN+rVV10", "program": "dft", "known_error": "On compounds with a large volume per atom in our tests, it missed measured formation enthalpies by 0.06 eV per atom and volumes by 1.7% on average. Its competing phases and elements may have used one too. Put on one zero, their energies agreed within 0.13 meV per atom in nine of ten, but about one magnetic run in fifty ended in another state."}, "notes": ["A learned potential took the relaxation's first steps, and DFT finished it. No distortion of lower symmetry was looked for, except any that an order of spins or orbitals brings, so the crystal may be unstable against one.", "The values with spin–orbit coupling rest on a further run, with no atom moved. All the others leave it out.", "The hull is built from a list of measured and predicted phases of these elements, in the same method. Most of those were relaxed by a learned potential and then loosely by DFT, which in a few left the potential's cell as it was.", "In our tests the cohesive energies of 22 transition metals missed by 0.4 eV per atom on average, and a compound carries its elements' errors in proportion.", "The states at the Fermi level are averaged over about 0.1 eV.", "The formation energy is relative to fcc Ag, fcc Cu, rhombohedral Sb and trigonal Te.", "Our list of phases has no other structure of this formula, so none was compared."], "structure": {"cell": {"a": 6.198, "c": 12.793}, "sites": [["Ag", "4d", 0, 0.5, 0.25], ["Cu", "2a", 0, 0, 0], ["Sb", "2b", 0, 0, 0.5], ["Te", "8i", 0.2304, 0.2304, 0.1226]], "relaxed_in": "r²SCAN+rVV10", "before_relaxation": {"source": "a calculated one from the Alexandria database", "space_group": "I-42m", "cell": {"a": 6.297, "c": 13.001}, "sites": [["Ag", "4d", 0, 0.5, 0.25], ["Cu", "2a", 0, 0, 0], ["Sb", "2b", 0, 0, 0.5], ["Te", "8i", 0.23, 0.23, 0.1226]]}}, "values": {"formation_energy_eV_per_atom": -0.011, "energy_above_hull_meV_per_atom": 78, "cohesive_energy_eV_per_atom": 2.92, "band_gap_eV": 0.0, "states_at_fermi_level_per_eV_per_atom": 0.32, "unenhanced_sommerfeld_coefficient_mJ_per_K2_per_mol_of_atoms": 0.76, "density_g_per_cm3": 6.16, "volume_Å3_per_atom": 30.71, "magnetic_order": "none", "formation_energy_with_spin_orbit_eV_per_atom": -0.01, "band_gap_with_spin_orbit_eV": 0.0, "states_at_fermi_level_with_spin_orbit_per_eV_per_atom": 0.27, "dimensions_of_bonding": 3, "is_polar": false, "nearest_neighbours_Å": {"Cu–Te": 2.56, "Ag–Te": 2.74, "Sb–Te": 2.84}, "neighbours": {"Ag": "4 Te at 2.74 Å [AgTe₄ tetrahedron]", "Cu": "4 Te at 2.56 Å [CuTe₄ tetrahedron, angles 104 to 112°]", "Sb": "4 Te at 2.84 Å [SbTe₄ tetrahedron]", "Te": "1 Cu at 2.56 Å, 2 Ag at 2.74 Å and 1 Sb at 2.84 Å"}, "lowest_mixture_of_other_formulas": [{"formula": "AgSb6Te10", "space_group": "R-3m", "share_of_atoms": 0.354, "formation_energy_eV_per_atom": -0.124, "structure_is_by_analogy": true}, {"formula": "Ag2Te", "space_group": "P2_1/c", "share_of_atoms": 0.344, "formation_energy_eV_per_atom": -0.081, "structure_is_from": "the Materials Project"}, {"formula": "CuTe", "space_group": "Pmmn", "share_of_atoms": 0.25, "formation_energy_eV_per_atom": -0.069, "structure_is_from": "the Materials Project"}, {"formula": "Te", "share_of_atoms": 0.052}], "energy_above_that_mixture_meV_per_atom": 78}, "notes_on_the_results": {"notes": ["No lower state came from starting with parallel spins."]}, "run_times": {"relaxation_and_ground_state": ["The learned potential PET-MAD, first guess at the structure, which DFT may not use (8 atoms): 12 s on 4 vCPUs (AMD EPYC).", "r²SCAN+rVV10 single point, 5 runs (8 atoms): from 11 s (147 k-points, light settings) to 22 s (147 k-points, spin-polarised, light settings) on 4 vCPUs (AMD EPYC), summing to 86 s.", "r²SCAN+rVV10 relaxation (8 atoms, 147 k-points, 5 steps): 10 s on 16 vCPUs (AMD EPYC).", "r²SCAN+rVV10 single point with band energies (8 atoms, 200 k-points, bands at 99 k-points): 22 s on 16 vCPUs (Intel Xeon).", "r²SCAN+rVV10 single point with density of states (8 atoms, 75 k-points, 600-point k-mesh for the density of states): 23 s on 4 vCPUs (AMD EPYC).", "r²SCAN+rVV10+SOC single point with density of states (8 atoms, 75 k-points, 600-point k-mesh for the density of states): 28 s on 16 vCPUs (Intel Xeon).", "Together these used 24 vCPU-minutes."]}}